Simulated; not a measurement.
{"material": "amorphous Si₃₀Ge₂₉Se₂₂S₁₉", "nominal_atomic_percent": {"Ge": 29.0, "S": 19.0, "Se": 22.0, "Si": 30.0}, "how_its_cells_were_made": "A learned potential (a NEP) cooled 6 melts of about 100 atoms (starting temperature 1200 K) at 0.7 K/ps, under 0.3 GPa, and another, PET-MAD, annealed them. VASP, in r²SCAN+rVV10 without spin, then relaxed each glass's atoms and volume at 0 K. The melts were cooled under a load, which was chosen to bring six trial glasses near their measured densities. So fast a quench leaves more disorder than a real glass has, and the composition may really crystallise or unmix.", "cell": "Number 1 of 6. One cell's values scatter about the glass's.", "atoms_in_the_cell": {"Ge": 29, "S": 19, "Se": 22, "Si": 30}, "structure": {"method": "A learned potential's quench, last relaxed in r²SCAN+rVV10 by our DFT code.", "cubic_cell_side_angstrom": 13.703, "positions_angstrom": {"Ge": [[1.36, 9.46, 9.89], [10.72, 9.53, 9.5], [10.51, 5.86, 1.14], [4.91, 5.83, 9.16], [0.07, 12.94, 1.26], [10.39, 12.61, 12.58], [12.85, 6.85, 3.39], [12.11, 0.94, 1.95], [8.8, 11.35, 11.14], [9.37, 0.85, 8.14], [4.79, 8.2, 8.29], [13.03, 5.98, 0.93], [0.63, 12.37, 12.57], [9.55, 4.31, 9.76], [13.45, 7.53, 12.72], [10.01, 5.91, 11.56], [2.13, 8.2, 12.02], [2.34, 9.45, 4.46], [10.91, 1.09, 11.66], [13.06, 3.98, 13.0], [5.85, 3.68, 8.43], [11.48, 2.31, 13.69], [8.47, 5.52, 13.5], [7.7, 6.11, 6.31], [8.17, 4.21, 7.76], [9.1, 1.97, 10.36], [2.59, 11.37, 8.83], [12.87, 10.61, 10.02], [8.86, 10.88, 8.71]], "S": [[0.99, 13.1, 5.39], [13.26, 11.1, 2.6], [3.01, 13.05, 10.37], [4.85, 10.38, 11.98], [1.9, 8.01, 2.76], [6.55, 13.07, 11.45], [5.26, 4.0, 13.44], [11.24, 7.46, 6.55], [6.46, 6.29, 10.83], [3.29, 5.38, 10.77], [2.96, 4.75, 6.72], [4.43, 12.29, 4.99], [11.14, 13.58, 4.6], [3.49, 1.25, 6.99], [0.44, 5.43, 4.65], [8.84, 8.87, 4.34], [7.14, 0.34, 8.07], [5.54, 3.15, 4.78], [8.9, 2.45, 4.55]], "Se": [[2.8, 1.36, 3.31], [11.75, 3.31, 6.76], [8.4, 0.05, 1.93], [0.2, 0.7, 8.81], [3.75, 13.39, 0.26], [13.16, 5.52, 9.34], [9.58, 3.49, 0.93], [4.65, 7.3, 0.03], [6.57, 5.9, 2.69], [4.3, 8.39, 5.6], [1.23, 8.07, 7.86], [1.72, 10.25, 13.57], [10.64, 5.61, 3.69], [8.02, 9.31, 12.12], [4.91, 10.33, 1.91], [7.99, 12.48, 5.27], [5.19, 2.4, 10.34], [5.05, 11.27, 8.46], [10.53, 8.95, 1.28], [2.8, 4.63, 2.03], [0.81, 2.51, 11.75], [7.15, 8.04, 7.6]], "Si": [[2.21, 6.1, 3.68], [10.52, 12.46, 7.96], [9.98, 8.31, 11.42], [10.48, 12.98, 1.29], [3.85, 11.13, 0.02], [9.61, 7.08, 5.19], [9.55, 2.62, 6.6], [12.21, 11.14, 12.28], [0.62, 9.51, 6.18], [12.34, 8.66, 5.09], [3.41, 11.34, 3.34], [6.94, 1.02, 10.07], [9.13, 0.37, 4.08], [10.61, 10.11, 4.44], [2.34, 13.14, 2.1], [5.95, 5.27, 4.78], [11.6, 9.01, 12.96], [4.8, 5.42, 1.28], [11.78, 3.72, 9.04], [2.98, 0.16, 5.21], [12.81, 12.43, 8.48], [12.75, 1.93, 10.36], [3.85, 6.13, 5.31], [10.19, 12.01, 5.74], [4.85, 12.03, 10.59], [4.91, 5.68, 12.11], [11.16, 10.93, 2.32], [4.44, 3.13, 6.6], [12.41, 5.75, 11.5], [0.83, 11.71, 7.04]]}}, "density": {"method": "The volume that VASP's r²SCAN+rVV10 gave after the learned potential's quench.", "known_error": "It was about 4% under the measured density in 32 chalcogenide glasses and films.", "g_per_cm3": 3.42}, "thermal_conductivity": {"method": "Calculated by the harmonic theory of Allen and Feldman, in r²SCAN+rVV10 without spin, by our plane-wave PAW DFT code. That relaxed the cell's atoms again at its volume, to 0.003 eV/Å, and found its force constants by perturbation theory, at 300 eV and Γ. They were interpolated to 4×4×4 wavevectors. The long-ranged forces of the Born charges are left out in this cell, where the filled and empty levels at that k-point, which may be a defect's, lie within 0.5 eV, and the levels there are smeared by 0.05 eV. A mode's diffusivity sums its couplings to the others by the heat flux, and we gave that sum's delta function a Gaussian's standard deviation of 0.63 meV, which is four spacings of the lower half of the modes. The modes have Bose–Einstein statistics, and the structure is frozen at every temperature. Anharmonicity, the long free paths of sound waves, any electrons' heat and a film's interfaces are left out.", "known_error": "It usually reads low, and it failed its check on changes. For about 35 chalcogenide glasses and films at room temperature, it gave a median of about 0.75 of the measured value, and 0.6 to 1.15 for eight in ten. Most bulk selenides read about 0.7, as did Ge₂Sb₂Te₅, the best-measured film, while one laboratory's films and two Te-rich glasses mostly read high. It followed the changes among bulk Ge–Ga–Se glasses, but among like tellurides it did worse than assuming none. Other temperatures are unchecked, and many such glasses soften or crystallise below 600 K.", "at_300_k_w_per_m_k": 0.221, "along_x_y_and_z_at_300_k_w_per_m_k": [0.166, 0.238, 0.26], "by_temperature_w_per_m_k": {"100 K": 0.183, "150 K": 0.203, "200 K": 0.213, "250 K": 0.218, "300 K": 0.221, "400 K": 0.225, "500 K": 0.226, "600 K": 0.227}}, "run_times": ["r²SCAN+rVV10 relaxation, perturbation theory and Allen–Feldman sums in our DFT code (100 atoms): 569 s on 16 vCPUs (AMD EPYC)."]}